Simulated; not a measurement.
{"formula": "MgAl2O4", "space_group": "Fd-3m", "property": "the electronic and static permittivities, Born charges and optical vibrations at Γ", "method": {"name": "the dielectric response, starting from the crystal as relaxed in HSE06", "program": "our DFT code", "run_in": "HSE06", "as_run": ["Our DFT code calculated the response to a field and the vibrations at Γ by perturbation theory in HSE06, for the relaxed crystal."], "by_quantity": ["birefringence: HSE06, of the electrons alone, at long wavelengths; in size", "refractive index: HSE06, of the electrons alone, at long wavelengths"], "in_general": "Perturbation theory gives the electronic permittivity and, except in most magnets, the Born charges. Where it can't take the ground state's functional, another stands in. Harmonic vibrations give the ions' part. Against measurements, r²SCAN's electronic permittivity was typically 5% off (HSE06's 2%), at worst 31% high or 66% low, and the top frequency 3%. Across 120 crystals, r²SCAN's static permittivity was typically 4% off below 20, and 21% above. Our DFT code gives the electrons' response and force constants. A repeat uses VASP. Our own scripts take slopes where runs give only forces or Berry phases, impose symmetry and sum rules, find the modes, and apply Gonze and Lee's formulas."}, "notes": ["Our DFT code calculated the response to a field and the vibrations at Γ by perturbation theory in HSE06, for the relaxed crystal."], "values": {"electronic_permittivity": 2.87, "static_permittivity": 7.9, "refractive_index": 1.693, "birefringence": 0, "lowest_optical_vibration_at_Γ_in_cm⁻¹": 267, "highest_vibration_at_Γ_without_the_longitudinal_shift_in_cm⁻¹": 774, "highest_vibration_at_Γ_with_the_longitudinal_shift_in_cm⁻¹": 859}, "structure": {"origin_choice": 2, "cell": {"a": 8.077}, "sites": [["Mg", "8a", 0.125, 0.125, 0.125], ["Al", "16d", 0.5, 0.5, 0.5], ["O", "32e", 0.2636, 0.2636, 0.2636]], "relaxed_in": "HSE06", "starting_structure": "a measured one from the Crystallography Open Database"}, "notes_on_the_results": {"notes": ["Electronic permittivity ε∞, with the ions held: 2.87. Well below the gap and above the vibrations, the mean gives a refractive index of 1.693.", "Born charges in e, as means over directions: Mg +2.03, Al +2.80 (principal values +2.52, +2.52 and +3.37), O −1.91.", "Static permittivity, with the ions free and the cell held: 7.94. Of the 5.07 that the ions add to the mean, 4.20 comes from the vibration at 476 cm⁻¹ (kinetic energy 52% Al and 43% O) and 0.58 from that at 677 cm⁻¹ (59% O and 39% Al). The lowest vibration that adds 0.1 or more is at 309 cm⁻¹ (51% Mg, 27% Al and 22% O), and adds 0.27. The polar vibrations' mean frequency, weighted by what each adds and taken over inverse squares, is 473 cm⁻¹.", "Optical vibrations at Γ, without the longitudinal shift, in cm⁻¹: 267 (×3), 309* (×3), 315 (×3), 345 (×3), 395 (×2), 408 (×2), 459 (×3), 476* (×3), 561 (×3), 583* (×3), 607 (×2), 662, 673 (×3), 677* (×3), 758, 774. Those marked * are infrared-active. The lowest one's kinetic energy is 81% Al and 19% O, and the highest one's 100% O. With the field that a long polar wave brings, the highest frequency in any direction is 859 cm⁻¹, and that vibration's kinetic energy is 56% O and 37% Al."]}, "run_times": {"this_calculation": ["Our DFT code, HSE06 DFPT Γ-point phonons with their ground state (14 atoms, 4×4×4 k-mesh): 2.5 min on 16 vCPUs (Intel Xeon).", "Our DFT code, HSE06 single point (14 atoms, 3×3×3 k-mesh): 5 s on 16 vCPUs (Intel Xeon).", "Our DFT code, HSE06 DFPT permittivity and Born charges with their ground state (14 atoms, 3×3×3 k-mesh, 4×4×4 k-mesh for the field's response in a reduced basis, 3×3×3 k-mesh for the exact exchange in that response): 1.9 min on 16 vCPUs (Intel Xeon).", "Together these used 71 vCPU-minutes."]}}